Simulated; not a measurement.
{"property": "capture of carriers at a defect's level", "host": "3C-SiC", "formula": "SiC", "space_group": "F-43m", "defect": "Zn on a site of Si", "symbol": "Zn_Si", "level": "(-1/-2)", "series": ["Capture at the levels of Zn_Si in 3C-SiC", "Capture at the (-1/-2) level of Zn_Si in 3C-SiC, alone and with a neighbouring defect", "Capture at the (-1/-2) level of defects on a site of Si in 3C-SiC", "Capture at the (-1/-2) level of Zn on a group-IV site, in several hosts"], "method": "Every value is calculated by DFT, and not measured, in our plane-wave PAW DFT code. Each is under its method's name: the screened hybrid HSE06; DD-r²SCAN, which is r²SCAN with a share of 1/ε∞ = 0.153 of unscreened exact exchange; the middle-range hybrid HISS; or plain r²SCAN, whose gap is too narrow. The cell has 216 sites, on r²SCAN's lattice, with a shifted 2×2×2 k-mesh and smooth cutoffs centred on 390 eV (HSE06, DD-r²SCAN, HISS and r²SCAN). Each charge's start came from a search of many sites, shapes and spins in r²SCAN and HSE06. HSE06 relaxed those starts. To find two states that a downhill path joins, one charge's structure is then given the other charge and relaxed. Each method relaxed both states at those spins, and followed each along the line through the minima, with closed shells kept unpolarised. Lower electronic states were searched for at both minima's structures, and not at the other points. The points take a looser SCF tolerance than the default, which moved a test's energy by under 0.2 meV. Where the carrier leaves its orbital on the defect, the difference of the two curves is extended as a straight line. Levels have Kumagai and Oba's correction (Phys. Rev. B 89, 195205), and count from that method's own band edges. The ions beyond the cell are added, as a second vibration that a point charge displaces, to the relaxation energies, Huang–Rhys factors, light, barriers and cross-sections. Cross-sections follow Alkauskas, Yan and Van de Walle (Phys. Rev. B 90, 075202), on each method's anharmonic curves. All take HSE06's electron–phonon coupling with the bands within 26 meV of the edge, uncorrected for the cell's charge, and a point charge's Sommerfeld factor at HSE06's harmonic mean mass. That analysis is by our own code. There is no spin–orbit coupling, dispersion term, vibrational entropy or narrowing of the gap by vibrations.", "lab_check": {"result": "This kind missed most of the marks that were set before it was compared with measurements. Only its levels passed. The figures are HSE06's, mostly for Si, Ge and GaN, and no gate oxide or silicon nitride was checked.", "levels": "Passed in HSE06 and DD-r²SCAN, and missed in the other two. 55 of 57 were found, and missed by 0.13 eV on average (10% of the gap), and by up to 0.67. DD-r²SCAN's missed by 0.13, HISS's by 0.18 and r²SCAN's by 0.28. Differences within a host missed by 0.14 eV, which is 90% of their mean size, though those over 0.2 eV had the right sign in 93% of pairs. The only three in oxides (Ga₂O₃ and ZnO) were all about 0.4 eV too shallow (34 to 71% of their depth). HSE06's gaps of GaN and AlN are 8% too narrow, and the other hybrids' 5 to 16% too wide. Oxides' gaps may be further off.", "relaxation_energies": "Missed. 20 were too large by 0.17 eV on average (53% of the measured mean), as an offset and not a factor, and the other hybrids' were larger still. In GaN about 0.07 eV of that comes from how the measured ones are defined. Changes within a host were good to 28%, and those over 0.1 eV had the right sign in 96% of pairs. Ten phonon energies were 37% too low, largely as they leave out the ions beyond the cell.", "light": "Missed. All 16 energies were too low, by 0.45 eV on average (17%; DD-r²SCAN's missed by 12% and HISS's by 11%) and by up to 1.3 in ZnO, though changes over 0.2 eV within a host all had the right sign. Ten widths in GaN were within 11% on average, but their order was unreliable.", "cross_sections": "Missed badly. 30 of 44 got a value. The 16 that release under three times their relaxation energy were off by a median factor of 10, and by up to 10⁵. The other 14 were off by a median factor of about 6,000, and by up to 10¹⁰ or more, nearly all too low, as were all 7 at attractive centres.", "barriers": "Missed. The cross-sections' own had a value for only 11, which missed by 0.02 eV on average, or as much as their size. Of the 16 classical barriers on the curves, 8 were under 0.1 eV, and the rest were 0.12 to 2.3 eV. So a high barrier or a small cross-section here doesn't show that the real capture is slow."}, "known_error": "A random sample, of 69 levels of 25 defects, was repeated in HSE06 in a cell about twice as large, at one k-point. In gaps over 2 eV the levels moved by 0.3% of the gap on average, the relaxation energies by 1.5% of their mean and the barriers by 5% of theirs. In narrower gaps those were 1.3%, 7% and 27%, the last mostly in a few cases. Cross-sections typically moved under twofold, but at worst by over 10⁵ (in Ge). By the later, fuller set of those repeats, about one in nine distances between the minima, and one in seven Huang–Rhys factors, moved by 10% or more. Searching 26 crossings in all coordinates changed their barriers by about 20% of their mean, and lowered 5 by over 0.1 eV. In a small cell, VASP's HSE06 repeated 172 sums of the two relaxation energies to 0.3% of their mean in the wider gaps, and to 0.5% in the narrower. In one more it ended in another electronic state, and was 55% higher. A barrier that rests on an extended curve is rough. Searching 47 defects again, with three times the random moves, found a state that was over 0.1 eV lower at 5 of their 154 stable charges (3%), all in oxides.", "definitions": "Q is the mass-weighted distance along the straight line from the higher charge's minimum (x = 0) to the lower's (x = 1). A charge's relaxation energy is its energy at the other's structure above its own minimum. Its phonon energy is from the cell's curvature along Q about that minimum, and its Huang–Rhys factor counts the phonons in its relaxation. A barrier on the curves is the least classical energy at which the two states meet, with the carrier at its band's edge. Tunnelling or a crossing off the line can make a real activation energy far lower, and a repulsive centre's field adds to it. Marcus's is (released − λ)²/4λ, for the mean relaxation energy λ, where the two are within twofold. A capture is inverted if it releases more than the final charge's relaxation energy. Light's energies are vertical ones, between the level and that band's edge. They're given where they lie in the gap and both charges keep the carrier on the defect, and don't show that it glows. A width is at half height, for a Gaussian. It takes one vibration along the line for all those in the cell, and so is narrower than they would give wherever soft and stiff ones both take part. A cross-section is for direct capture by many phonons alone, into one final structure, and is the coefficient over √(3kT/m), with the density-of-states mass. It leaves out capture through excited or hydrogen-like states, other vibrations, Auger capture and light, so a real one can be far larger. The carrier is taken to be in its band, though many oxides trap holes by themselves. A host's atom between the sites, with an empty site beside it, has sometimes just swung aside by about 1 Å, with its bonds whole. A small v is a vacancy.", "band_gap_eV": {"HSE06": 2.23, "DD-r²SCAN": 2.6, "HISS": 2.75, "r²SCAN": 1.72}, "level_above_valence_band_eV": {"HSE06": 1.33, "DD-r²SCAN": 1.5, "HISS": 1.61, "r²SCAN": 1.05}, "distance_between_the_minima_u½Å": {"HSE06": 1.02, "DD-r²SCAN": 1.06, "HISS": 1.25, "r²SCAN": 0.86}, "longest_move_of_an_atom_Å": {"HSE06": 0.09, "DD-r²SCAN": 0.1, "HISS": 0.12, "r²SCAN": 0.08}, "part_of_each_relaxation_energy_from_ions_beyond_the_cell_eV": 0.08, "states": [{"charge": -1, "net_spin_μB": 1, "structure_in_HSE06": "One Zn lies on a 4-fold site of Si, with 4 C at 2.01 to 2.19 Å.", "relaxation_is_a_rough_one_from_an_extended_curve_in": "r²SCAN", "relaxation_energy_eV": {"HSE06": 0.34, "DD-r²SCAN": 0.36, "HISS": 0.44, "r²SCAN": 0.29}, "phonon_energy_meV": {"HSE06": 46, "DD-r²SCAN": 45, "HISS": 43, "r²SCAN": 47}, "Huang_Rhys_factor": {"HSE06": 6.4, "DD-r²SCAN": 6.8, "HISS": 9.0, "r²SCAN": 5.1}}, {"charge": -2, "net_spin_μB": 0, "structure_in_HSE06": "One Zn lies on a 4-fold site of Si, with 4 C at 2.04 Å.", "relaxation_energy_eV": {"HSE06": 0.41, "DD-r²SCAN": 0.43, "HISS": 0.53, "r²SCAN": 0.33}, "phonon_energy_meV": {"HSE06": 53, "DD-r²SCAN": 53, "HISS": 51, "r²SCAN": 54}, "Huang_Rhys_factor": {"HSE06": 6.8, "DD-r²SCAN": 7.3, "HISS": 9.4, "r²SCAN": 5.2}}], "electron_capture": {"reaction": "Zn_Si(-1) + e⁻ → Zn_Si(-2)", "centre": "repulsive", "energy_released_eV": {"HSE06": 0.9, "DD-r²SCAN": 1.11, "HISS": 1.14, "r²SCAN": 0.68}, "barrier_on_the_curves_eV": {"r²SCAN": 0.08}, "Marcus's_barrier_eV": {"HSE06": 0.18, "DD-r²SCAN": 0.32, "HISS": 0.22, "r²SCAN": 0.11}, "emitted_light_eV": {"HSE06": 0.49, "DD-r²SCAN": 0.67, "HISS": 0.61, "r²SCAN": 0.35}, "its_width_at_0_K_eV": {"HSE06": 0.39, "DD-r²SCAN": 0.4, "HISS": 0.42}, "absorbed_light_that_frees_the_carrier_eV": {"HSE06": 1.24, "DD-r²SCAN": 1.47, "HISS": 1.58}, "direct_multiphonon_cross_section_at_300_K_cm²": {"HSE06": 4.4e-19, "DD-r²SCAN": 8.2e-20, "HISS": 2.8e-19, "r²SCAN": 9.5e-19}, "its_range_among_the_hybrids_in_decades": 0.7, "in_HSE06": {"coupling_eV_per_u½Å": 0.01, "coupling_taken_at": "Zn_Si(-2)", "Sommerfeld_factor_at_300_K": 0.018, "coefficient_at_300_K_cm³_per_s": 9.2e-12, "cross_section_cm²": {"150 K": 9.1e-20, "450 K": 1.1e-18}, "its_activation_energy_near_300_K_eV": 0.06}}, "hole_capture": {"reaction": "Zn_Si(-2) + h⁺ → Zn_Si(-1)", "centre": "attractive", "energy_released_eV": {"HSE06": 1.33, "DD-r²SCAN": 1.5, "HISS": 1.61, "r²SCAN": 1.05}, "barrier_rests_on_an_extended_curve_in": "HSE06, DD-r²SCAN, HISS and r²SCAN", "Marcus's_barrier_eV": {"HSE06": 0.6, "DD-r²SCAN": 0.77, "HISS": 0.65, "r²SCAN": 0.45}, "emitted_light_eV": {"HSE06": 0.98, "DD-r²SCAN": 1.14, "HISS": 1.17}, "its_width_at_0_K_eV": {"HSE06": 0.34, "DD-r²SCAN": 0.34, "HISS": 0.36}, "absorbed_light_that_frees_the_carrier_eV": {"HSE06": 1.73, "DD-r²SCAN": 1.93, "HISS": 2.14, "r²SCAN": 1.37}, "doubts_on_the_cross_section": "In HSE06 the capture releases over three times its relaxation energy, where one vibration gives far too little, and other routes usually take over. An attractive centre often captures much faster through its hydrogen-like states.", "direct_multiphonon_cross_section_at_300_K_cm²": {"HSE06": 9.4e-18, "DD-r²SCAN": 7.4e-19, "HISS": 1.1e-18, "r²SCAN": 2.6e-16}, "its_range_among_the_hybrids_in_decades": 1.1, "in_HSE06": {"coupling_eV_per_u½Å": 0.049, "coupling_taken_at": "Zn_Si(-1)", "Sommerfeld_factor_at_300_K": 22.0, "coefficient_at_300_K_cm³_per_s": 8.3e-11, "cross_section_cm²": {"150 K": 1e-17, "450 K": 1.5e-17}, "its_activation_energy_near_300_K_eV": 0.01}}, "agreement_between_methods": {"the_level_lies": {"in the gap's upper half": "HSE06, DD-r²SCAN, HISS and r²SCAN"}, "the_lower_barrier_on_the_curves_is": {"the electron's": "HSE06, DD-r²SCAN, HISS and r²SCAN"}, "the_electron's_capture_is": {"inverted": "HSE06, DD-r²SCAN, HISS and r²SCAN"}, "the_hole's_capture_is": {"inverted": "HSE06, DD-r²SCAN, HISS and r²SCAN"}, "range_of_λ_among_the_hybrids_as_percent_of_its_mean": 26}, "atoms_in_HSE06": {"orbital_that_takes_the_carrier": "By Löwdin's projections at x = 0.5 and one k-point, which can make like atoms differ, it has 48% on C4 (mostly p) and 6% on Zn1 (mostly p), and 5% on the half of the atoms that is furthest from the defect.", "bonds_and_near_distances_that_change_most_Å_from_-1_to_-2": ["C4–Zn1 2.190 → 2.041", "Si2–C4 1.856 → 1.818", "C4–Si1 1.856 → 1.818", "C4–Si3 1.856 → 1.818", "C1–Zn1 2.006 → 2.041", "C2–Zn1 2.006 → 2.041"], "columns": "atom | place at x = 0, in Å from the defect's middle | move to x = 1, in Å | moments at x = 0 and 1, in μB | Bader charges likewise", "nearest_atoms": ["Zn1 | 0.00 0.00 0.00 | 0.05 -0.05 -0.06 | 0.10 0.00 | 0.86 0.87", "C1 | -1.11 -1.25 1.11 | -0.01 0.02 0.01 | 0.04 0.00 | -2.65 -2.70", "C2 | 1.25 1.11 1.11 | -0.02 0.01 0.01 | 0.04 0.00 | -2.65 -2.70", "C3 | -1.11 1.11 -1.25 | -0.01 0.01 0.01 | 0.04 0.00 | -2.65 -2.70", "C4 | 1.26 -1.26 -1.26 | -0.03 0.03 0.03 | 0.40 0.00 | -2.33 -2.70", "Si1 | 2.25 -2.25 -0.03 | -0.02 0.02 -0.05 | 0.03 0.00 | 2.86 2.86", "Si2 | 0.03 -2.25 -2.25 | 0.05 0.02 0.02 | 0.03 0.00 | 2.86 2.86", "Si3 | 2.25 -0.03 -2.25 | -0.02 -0.05 0.02 | 0.03 0.00 | 2.86 2.86"]}, "curves_in_HSE06": {"columns": "x | Q in u½Å | the cell's energy in eV above its own minimum, of Zn_Si(-1) | of Zn_Si(-2). Brackets mark a point that the curve leaves out, as one charge's electrons are changing their state there or before it, and a dash one that wasn't obtained.", "points": ["-3.26 | -3.32 | 2.590 | (4.726)", "-2.37 | -2.41 | 1.393 | 3.194", "-1.54 | -1.56 | 0.595 | 1.914", "-0.73 | -0.75 | 0.137 | 0.938", "0.00 | 0.00 | 0.000 | 0.327", "0.25 | 0.25 | 0.016 | 0.187", "0.50 | 0.51 | 0.065 | 0.084", "0.75 | 0.76 | 0.147 | 0.022", "1.00 | 1.02 | 0.262 | 0.000", "1.64 | 1.67 | (0.444) | 0.151", "2.27 | 2.31 | – | 0.620", "2.87 | 2.92 | – | 1.425", "3.47 | 3.53 | – | 2.633"]}, "host_crystal": {"primitive_cell_Å": ["2.1783 -2.1783 0.0000", "-2.1783 0.0000 -2.1783", "2.1783 2.1783 0.0000"], "supercell_matrix": [[-3, 0, 3], [-3, 0, -3], [-3, -6, -3]], "nearest_image_Å": 13.1, "means_over_directions_in_r²SCAN": {"optical_permittivity": 6.55, "static_permittivity": 9.86, "mean_longitudinal_optical_phonon_meV": 121}, "masses_of_one_band_and_valley_in_HSE06": {"electron": {"density_of_states": 0.32, "harmonic_mean": 0.28}, "hole": {"density_of_states": 1.7, "harmonic_mean": 0.46}}}, "run_times": ["HSE06 relaxation and search for lower electronic states in our DFT code, 3 runs (216 atoms): 26 to 33 s each on one H100.", "HSE06 in our DFT code: both charges' relaxations, the points of both curves, and the searches for lower electronic states (216 atoms): 267 s on one H100.", "HSE06 relaxation of the perfect supercell, and band edges in the primitive cell, in our DFT code (216 atoms): 14 s on one H200.", "HSE06 electron–phonon couplings with the band edges in our DFT code (216 atoms): 140 s on one H100.", "DD-r²SCAN in our DFT code: both charges' relaxations, the points of both curves, and the searches for lower electronic states (216 atoms): 304 s on one H100.", "DD-r²SCAN relaxation of the perfect supercell, and band edges in the primitive cell, in our DFT code (216 atoms): 19 s on one H200.", "HISS in our DFT code: both charges' relaxations, the points of both curves, and the searches for lower electronic states (216 atoms): 278 s on one H100.", "HISS relaxation of the perfect supercell, and band edges in the primitive cell, in our DFT code (216 atoms): 27 s on one H200.", "r²SCAN in our DFT code: both charges' relaxations, the points of both curves, and the searches for lower electronic states (216 atoms): 1,373 s on 32 vCPUs (AMD EPYC 9755).", "r²SCAN relaxation of the perfect supercell, and band edges in the primitive cell, in our DFT code (216 atoms): 22 s on 32 vCPUs (AMD EPYC)."]}